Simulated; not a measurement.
{"formula": "Cu2MoSe4", "space_group": "P-42m", "property": "point defect", "of": {"defect": "interstitial Se"}, "method": {"name": "HSE06 supercell at one k-point, with the atoms held where r²SCAN+rVV10 left them after a search in PBEsol, and corrected for its size", "program": "VASP 6.6.1, with our DFT code for the band gap and the permittivities, and pydefect 0.10.1 for the correction"}, "notes": ["Charges from +2 to −2 were calculated, in a supercell of 56 atoms whose images lie 11.0 Å apart. There, at one mean-value k-point, away from Γ, VASP relaxed 16 defect structures with PBEsol, and then, with r²SCAN+rVV10, the best at each charge that the defect held. A relaxation stops, often at its first step in the second functional, once it is predicted to gain under 4 meV more in the first or 8 meV in the second, and that gain is counted. One that runs out of steps may have up to 50 meV left. The size correction (after Kumagai and Oba) uses a static permittivity of 6.4 to 8.6 by axis.", "Each charge's spin was chosen at a k-point that splits degenerate levels, and in PBEsol unless another came close there, so a higher one may be the true one. Only its likeliest places were calculated, so a lower one may have been missed. Only the nearest neighbours are listed, so longer bonds may be left out.", "The remaining notes are on the crystal's structure and ground state.", "r²SCAN+rVV10 puts Cu's and Ag's filled d levels too high, so such a compound's gap is typically 0.6 to 1.1 eV too narrow, and can close."], "structure": {"cell": {"a": 5.497, "c": 5.48}, "sites": [["Cu", "2e", 0.5, 0, 0], ["Mo", "1a", 0, 0, 0], ["Se", "4n", 0.2441, 0.2441, 0.2566]], "relaxed_in": "r²SCAN+rVV10", "starting_structure": "a calculated one from the Alexandria database"}, "values": {"host_band_gap_eV": 1.35, "stable_charges": [1, 0], "transition_levels": [{"charges": "+1/0", "above_valence_band_eV": 0.39, "below_conduction_band_eV": 0.96}]}, "ground_state": {"method": "r²SCAN+rVV10", "program": "our DFT code", "energy_above_hull_meV_per_atom": 45, "magnetic_order": "none"}, "notes_on_the_results": {"notes": ["VASP then ran HSE06 on four of the defect's structures and on the perfect cell, with the atoms held. Those are the states that were stable in r²SCAN or might become so, and the hybrid hasn't tested any other charge. The valence-band top is the perfect cell's highest level, moved by r²SCAN's step from its k-point to the true top, and the gap of 1.4 eV is HSE06's by our DFT code.", "As the Fermi level rises through the gap, the defect's charge goes from +1 to 0. (+1/0) lies 0.39 eV above the valence-band top and 0.96 eV below the conduction-band bottom. No negative state was found to be stable in the gap (though the crossing (0/−1) lies only 0.19 eV inside the conduction band).", "Counting from the valence-band top, the study from r²SCAN+rVV10's energies, in the same gap, has (+1/0) at 0.42 eV.", "At a charge of 0, it has 2 Cu at 2.37 to 2.40 Å, 1 Se at 2.37 Å and 1 Mo at 2.58 Å, and one Se atom has moved 1.2 Å away from it. At a charge of +1, with one unpaired electron and 59% of the atoms' spin on three Se and one Cu, it has 1 Se at 2.37 Å, 2 Cu at 2.39 to 2.54 Å and 1 Mo at 2.60 Å, and one Se atom has moved 1.0 Å away from it.", "The remaining notes are on the crystal's structure and ground state.", "Another structure of this formula, one built by analogy with a form of Cu₂WSe₄, in space group I-42m, lies 8 meV per atom below the crystal."], "on_the_method": {"known_error": "This sort of defect wasn't checked systematically, but donors' levels deeper than 0.1 eV were 0.3 eV from measured ones on average, and anion vacancies' 0.5 eV."}}, "run_times": {"this_property": ["Our DFT code, r²SCAN single point, 2 runs (7 atoms): 7 s (54 k-points) and 14 s (250 k-points) on 4 vCPUs (AMD EPYC).", "Our DFT code, r²SCAN single point with band energies, 4 runs (7 atoms): from 11 s (108 k-points, bands at 4 k-points) to 22 s (128 k-points, bands at 99 k-points) on 4 vCPUs, summing to 61 s.", "Our DFT code, HSE06 single point with band energies (7 atoms, 5×5×5 k-mesh, bands at 6 k-points): 60 s on 16 vCPUs (AMD EPYC).", "Our DFT code, r²SCAN DFPT Γ-point phonons, permittivity and Born charges with their ground state (7 atoms, 128 k-points, further k-points of its own for the field's response): 34 s on 16 vCPUs (AMD EPYC).", "pydefect, finite-size charge corrections, 19 runs: 2 to 4 s each on 4 vCPUs, summing to 46 s.", "Its runs, timed or not, include those on the perfect crystal, and the semilocal search for the defect's structures."]}}